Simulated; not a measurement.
{"formula": "ThNiSn", "space_group": "F-43m", "property": "phonon spectrum", "method": {"name": "harmonic phonons by finite displacements in r²SCAN", "program": "The DFT code for the forces and phonopy 4.13 for the interpolation, with our own scripts for the force constants and sums", "known_error": "In our tests of r²SCAN on insulators without moments, the highest optical frequency at Γ, without any longitudinal shift, was typically 1.3% from the measured one (91 crystals) and the entropy at 298 K 1.2% (62), with nine in ten within about 6 and 4%, but one soft polar mode was 30% too low."}, "notes": ["The force constants are from frozen waves at 8 distinct wavevectors, on a superlattice that is at least 18 Å across.", "The LO–TO splitting is from Born charges and ε∞ found by perturbation theory with r²SCAN.", "The optical frequencies at Γ are without the shift of the longitudinal modes.", "The sums over the modes are given whether or not the crystal survives to each temperature, and leave out anharmonicity and thermal expansion.", "An instability between the calculated wavevectors could be missed, as could a weak one to a uniform strain.", "The Debye temperature is that of a Debye spectrum with the same mean frequency, and can lie far from the usual one, which rests on the sound waves.", "The dispersion's lines are in the reciprocal axes of the conventional cell, and run from Γ up to the wave that doubles the primitive cell. A point with * is interpolated, which is least sure for the lowest branches, and can make a real mode imaginary. At ζ = 0 the longitudinal modes have their shift for that direction.", "The vibrations are calculated without spin–orbit coupling, which can shift them with such heavy atoms.", "The remaining notes are on the crystal's structure and ground state.", "The ground state's two gaps alone don't show whether spin–orbit coupling has inverted the bands.", "In an intermetallic compound, boride, carbide or silicide of a transition metal, the gap in r²SCAN can be too wide as well as too narrow.", "With spin–orbit coupling a gap in r²SCAN is usually too narrow, unless the bands are inverted, so it needn't be nearer the real one than the gap without."], "caution": "The crystal's structure or ground state is in some doubt; see the notes after the results.", "values": {"has_imaginary_modes": false, "highest_frequency_cm-1": 165, "optical_frequencies_at_gamma_cm-1": [141, 141, 141, 153, 153, 153], "highest_longitudinal_frequency_at_gamma_cm-1": 160, "frequencies_at_zone_boundary_cm-1": {"X": [66, 68, 68, 123, 123, 148, 156, 156, 165], "L": [90, 90, 124, 128, 128, 140, 143, 143, 150]}, "dispersion_cm-1": {"(ζ, 0, 0)": {"ζ = 0": [0, 0, 0, 141, 141, 147, 153, 153, 160], "ζ = 1/4*": [24, 24, 59, 139, 139, 144, 154, 154, 158], "ζ = 1/2": [45, 45, 99, 131, 134, 134, 155, 155, 160], "ζ = 3/4*": [61, 61, 84, 127, 127, 142, 155, 155, 162], "ζ = 1": [66, 68, 68, 123, 123, 148, 156, 156, 165]}, "(ζ, ζ, 0)": {"ζ = 0": [0, 0, 0, 141, 141, 147, 153, 153, 160], "ζ = 1/4*": [34, 52, 72, 137, 142, 145, 145, 152, 161], "ζ = 1/2": [60, 88, 113, 128, 128, 139, 142, 149, 161], "ζ = 3/4*": [66, 83, 89, 123, 126, 145, 149, 154, 163], "ζ = 1": [66, 68, 68, 123, 123, 148, 156, 156, 165]}, "(ζ, ζ, ζ)": {"ζ = 0": [0, 0, 0, 141, 141, 147, 153, 153, 160], "ζ = 1/8*": [30, 30, 44, 141, 141, 146, 151, 151, 161], "ζ = 1/4": [57, 57, 83, 139, 139, 142, 147, 147, 161], "ζ = 3/8*": [79, 79, 113, 133, 133, 138, 144, 144, 156], "ζ = 1/2": [90, 90, 124, 128, 128, 140, 143, 143, 150]}}, "density_of_states": {"bin_width_cm-1": 10, "percent_of_modes": [0, 0, 0, 1, 1, 2, 7, 6, 6, 3, 5, 1, 14, 13, 18, 15, 7]}, "mean_frequency_cm-1": 122, "mean_frequency_by_element_cm-1": {"Th": 103, "Ni": 133, "Sn": 129}, "debye_temperature_of_the_mean_frequency_K": 233, "widest_gap_cm-1": 0, "zero_point_energy_meV_per_atom": 22.6, "vibrational_free_energy_meV_per_atom": {"50 K": 22, "100 K": 17, "200 K": -8, "298 K": -44, "600 K": -199, "1000 K": -464}, "vibrational_entropy_J_per_K_mol_atoms": {"50 K": 4.9, "100 K": 15.4, "200 K": 30.4, "298 K": 39.9, "600 K": 57.1, "1000 K": 69.7}, "isochoric_heat_capacity_J_per_K_mol_atoms": {"50 K": 10.3, "100 K": 19.3, "200 K": 23.3, "298 K": 24.2, "600 K": 24.8, "1000 K": 24.9}, "isochoric_specific_heat_at_298_K_J_per_g_K": 0.177, "mean_on_site_force_constant_N_per_m": {"Th": 165, "Ni": 63, "Sn": 123}, "rms_displacement_along_one_axis_at_298_K_Å": {"Th": 0.07, "Ni": 0.095, "Sn": 0.076}, "rms_displacement_along_one_axis_at_0_K_Å": {"Th": 0.029, "Ni": 0.048, "Sn": 0.035}}, "structure": {"cell": {"a": 6.561}, "sites": [["Th", "4a", 0, 0, 0], ["Ni", "4c", 0.25, 0.25, 0.25], ["Sn", "4b", 0.5, 0.5, 0.5]], "relaxed_in": "r²SCAN", "starting_structure": "a measured one from the Crystallography Open Database"}, "ground_state": {"method": "r²SCAN", "program": "dft", "energy_above_hull_meV_per_atom": 0, "magnetic_order": "none"}, "notes_on_the_results": {"notes": ["The zone's boundary is listed only where a wave doubles the cell. The softest mode there has 62% of its kinetic energy on Th and 38% on Sn, and moves the atoms mostly along the wavevector.", "The spectrum has no gap wider than 6 cm⁻¹.", "The remaining notes are on the crystal's structure and ground state.", "Learned potentials relaxed some other structures of this formula and put them higher, and DFT didn't calculate them, so one may still be lower."]}, "run_times": {"this_property": ["r²SCAN single point, 3 runs (3 atoms, 1,024 k-points): 13 to 58 s each on 4 vCPUs (AMD EPYC), summing to 2.1 min.", "r²SCAN single point, 21 runs: from 17 s (6 atoms, 512 k-points) to 99 s (12 atoms, 256 k-points) on 16 vCPUs (AMD EPYC), summing to 13 min.", "r²SCAN DFPT permittivity and Born charges with their ground state (3 atoms, 8×8×8 k-mesh, 12×12×12 k-mesh for the density and further k-points of its own for the field's response): 47 s on 4 vCPUs (Intel Xeon 6975P-C).", "phonopy, phonon spectrum and thermal properties from given force constants (3 atoms): 2 s on 4 vCPUs (AMD EPYC).", "phonopy, phonon density of states from given force constants (3 atoms): 2 s on 4 vCPUs (AMD EPYC).", "phonopy, phonon dispersion from given force constants (3 atoms): 2 s on 4 vCPUs (AMD EPYC).", "Together these used 3.7 vCPU-hours."]}}